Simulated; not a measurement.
{"guest": "Br", "face": "hexagonal MoSi₂(10-11)", "about": "Br in place of Mo, from the face inwards. That bears on whether it gathers at the face of a growing film of MoSi2, or is buried in it. The face was cut from the crystal with a = 4.61, c = 6.60 Å, with Si outermost.", "method": "Plane-wave PAW DFT in VASP 6.6.1, with its usual datasets at 450 eV. rev-vdW-DF2 made the structures, from the proposals of the learned potential PET-MAD. RPBE, BEEF-vdW and r²SCAN+rVV10 are single points on those, with all lengths scaled to each one's own lattice. The face is an ideal one, in a small cell with no other defect, and energies are electronic unless they say otherwise. The slab is Mo18Si40, 10.2 Å thick with its lowest 18 atoms held, in a cell of 0.71 nm² by 23.8 Å. Its k-mesh is 3×3 for structures and 4×4 shifted for energies, which are extrapolated from a Gaussian smearing of 0.2 eV, and have a dipole correction. The slab's runs have no spin, and each state was tested for a magnet from one start in rev-vdW-DF2. Against rev-vdW-DF2's, lengths are +0.5% in RPBE, +0.0% in BEEF-vdW, -0.5% in r²SCAN+rVV10. The guest is counted from HBr less ½ H2, in the gas, and the atom that it replaces from solid Mo, which needn't be in equilibrium with this compound.", "search": "One Mo atom was replaced in each of 4 of its planes. At each site, PET-MAD relaxed 32 starts up to 1.5 Å off the site, and DFT the lowest one or two that stayed within 2.4 Å of it and left the other atoms on theirs. Any structure in which whole planes of the film had slid was set aside, even if lower, since these values are for the unfaulted film. The guest may be lower between the atoms, on top of the face, or where a neighbour has filled the site, none of which is sought here, and nor is any barrier.", "known_errors": ["Our check against measurements, mostly quoted ones, had only lone atoms in pure metals, with no halogen and only two on a lattice site. It added the interstitials' zero-point energies. For the deepest H's energy against the enthalpy of solution in the bulk, in 14 cases (H), rev-vdW-DF2 was off by a mean 0.11 eV (24% of their mean size), and by 21% in the changes between them, which met our mark. The first figure is 42% in RPBE, 52% in BEEF-vdW and 23% in r²SCAN+rVV10. For the face's state against the deepest, beside the enthalpy of segregation, in 15 cases (C, S, Si and H), rev-vdW-DF2 was off by a mean 0.29 eV (23% of their mean size), and by 56% in the changes between them, which missed our mark. The first figure is 25% in RPBE, 25% in BEEF-vdW and 30% in r²SCAN+rVV10. Those on a lattice site were off by 0.70 eV (50%) and 0.75 eV (79%), against measurements that we had marked beforehand as weak.", "In random samples, the differences between a case's states and tops moved by a mean 0.01 eV (1% of their mean size) and at most 0.10 eV, in 174 cases, with two more k-points each way in rev-vdW-DF2. Lone atoms' formation energies then moved by a mean 0.01 eV (1% of their mean size) and at most 0.14 eV, in 171 cases. The Bader charges' grid wasn't tested.", "Our DFT code, a second code with its own datasets, differed on the energies between states and tops by a mean 0.02 eV (1% of their mean size) and at most 0.14 eV, in 122 cases, and in r²SCAN+rVV10 by a mean 0.02 eV (1% of their mean size) and at most 0.15 eV, in 122 cases. It didn't repeat the formation energies.", "On lattice sites, a larger slab moved those differences in rev-vdW-DF2 by a mean 0.11 eV (13% of their mean size) and at most 0.53 eV, in 18 cases, and the formation energies by a mean 0.09 eV (5% of their mean size) and at most 0.59 eV, in 20 cases.", "Between the atoms, a larger slab moved those differences in rev-vdW-DF2 by a mean 0.08 eV (4% of their mean size) and at most 0.37 eV, in 9 cases, and the formation energies by a mean 0.05 eV (4% of their mean size) and at most 0.20 eV, in 9 cases.", "With three times the starts, on the same potential, 1 of 119 states and 1 of 15 tops were new or over 0.05 eV lower."], "sites": [{"site_under_the_outermost_atoms_Å": 1.2, "the_guest_lies": "beside or over the vacancy, rather than in it", "formation_energy_eV": {"rev-vdW-DF2": 1.13, "RPBE": 1.64, "BEEF-vdW": 1.39, "r²SCAN+rVV10": 1.37, "range": "0.51 eV, 37% of their mean size", "signs": "agree"}, "energy_over_that_at_4.6_Å_eV": {"rev-vdW-DF2": -4.7, "RPBE": -4.95, "BEEF-vdW": -5.1, "r²SCAN+rVV10": -5.14, "range": "0.44 eV, 9% of their mean size", "signs": "agree"}, "in_rev-vdW-DF2": {"move_off_the_site_Å": 2.33, "height_over_the_clean_face's_outermost_atoms_Å": 0.99, "nearest_neighbours_Å": {"Si": [2.52, 2.55]}, "bader_charge_e": -0.53, "largest_move_of_a_film_atom_Å": 0.6, "it_and_its_neighbours_Å": "Br 0.00 0.00 0.99; Si -1.85 1.50 0.14; Si 1.66 0.98 -0.69"}}, {"site_under_the_outermost_atoms_Å": 1.7, "the_guest_lies": "beside or over the vacancy, rather than in it", "formation_energy_eV": {"rev-vdW-DF2": 1.45, "RPBE": 2.15, "BEEF-vdW": 1.83, "r²SCAN+rVV10": 1.8, "range": "0.70 eV, 39% of their mean size", "signs": "agree"}, "energy_over_that_at_4.6_Å_eV": {"rev-vdW-DF2": -4.38, "RPBE": -4.45, "BEEF-vdW": -4.66, "r²SCAN+rVV10": -4.71, "range": "0.33 eV, 7% of their mean size", "signs": "agree"}, "in_rev-vdW-DF2": {"move_off_the_site_Å": 2.36, "height_over_the_clean_face's_outermost_atoms_Å": 0.34, "nearest_neighbours_Å": {"Si": [2.61], "Mo": [2.66]}, "bader_charge_e": -0.5, "largest_move_of_a_film_atom_Å": 1.46, "it_and_its_neighbours_Å": "Br 0.00 0.00 0.34; Si -0.95 2.43 0.13; Mo -2.13 -0.46 -1.20"}}, {"site_under_the_outermost_atoms_Å": 2.4, "outcome": "No minimum was found with the guest on that site. DFT's starts ended 3 with one of the film's atoms moved by over 1.5 Å."}, {"site_under_the_outermost_atoms_Å": 4.6, "the_guest_lies": "beside or over the vacancy, rather than in it", "formation_energy_eV": {"rev-vdW-DF2": 5.83, "RPBE": 6.59, "BEEF-vdW": 6.49, "r²SCAN+rVV10": 6.51, "range": "0.76 eV, 12% of their mean size", "signs": "agree"}, "in_rev-vdW-DF2": {"move_off_the_site_Å": 1.02, "height_over_the_clean_face's_outermost_atoms_Å": -3.63, "nearest_neighbours_Å": {"Si": [2.4, 2.48, 2.55, 2.68], "Mo": [2.58]}, "bader_charge_e": -0.68, "largest_move_of_a_film_atom_Å": 1.44, "it_and_its_neighbours_Å": "Br 0.00 0.00 -3.63; Si 0.27 -2.37 -3.34; Si -2.21 -0.50 -4.62; Si 2.35 -0.33 -2.70; Mo 0.84 1.58 -1.77; Si -1.12 2.42 -3.32"}}], "doubts": ["Some of these results are doubtful; see the notes after them."], "notes_on_the_results": {"doubts": ["The state at 1.2 Å isn't the lowest that was found. A structure with the guest over 2.4 Å from the site lies 0.26 eV lower, in rev-vdW-DF2 on the structures' mesh, and such structures weren't sought for themselves.", "The state at 1.7 Å has one of the film's atoms 1.5 Å off its site, so its energy includes that rearrangement.", "The state at 1.7 Å isn't the lowest that was found. A structure with one of the film's atoms moved by over 1.5 Å lies 0.46 eV lower, in rev-vdW-DF2 on the structures' mesh, and such structures weren't sought for themselves.", "The state at 4.6 Å has one of the film's atoms 1.4 Å off its site, so its energy includes that rearrangement."]}, "run_times": ["rev-vdW-DF2 single points on a crystal at several volumes in VASP, 2 runs (1 to 9 atoms): 353 to 502 s each on 16 vCPUs (AMD EPYC, Intel Xeon).", "RPBE single points on a crystal at several volumes in VASP, 2 runs (1 to 9 atoms): 25 to 166 s each on 16 vCPUs (AMD EPYC, Intel Xeon).", "BEEF-vdW single points on a crystal at several volumes in VASP, 2 runs (1 to 9 atoms): 420 to 733 s each on 16 vCPUs (AMD EPYC).", "r²SCAN+rVV10 single points on a crystal at several volumes in VASP, 2 runs (1 to 9 atoms): 94 to 584 s each on 16 vCPUs (AMD EPYC).", "a search with the learned potential PET-MAD, 5 runs (58 atoms): 49 to 129 s each on 16 vCPUs (AMD EPYC).", "rev-vdW-DF2 relaxation of a slab in VASP, with the learned potential PET-MAD choosing the steps, 12 runs (58 atoms): 481 to 4,809 s each on 16 vCPUs (AMD EPYC, Intel Xeon).", "rev-vdW-DF2 single point on a slab in VASP, with Bader's charges by critic2, 4 runs (58 atoms): 312 to 546 s each on 16 vCPUs (AMD EPYC).", "RPBE, BEEF-vdW and r²SCAN+rVV10 single points on a slab in VASP, 4 runs (58 atoms): 1,321 to 2,771 s each on 16 vCPUs (AMD EPYC, Intel Xeon).", "rev-vdW-DF2 test for spin in VASP, 4 runs (58 atoms): 1,044 to 1,385 s each on 16 vCPUs (AMD EPYC).", "rev-vdW-DF2 relaxation of a molecule, and its single points in four functionals, in VASP, 2 runs (2 atoms): 132 to 145 s each on 16 vCPUs (AMD EPYC)."]}